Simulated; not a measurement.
{"formula": "La2O2Te", "space_group": "I4/mmm", "property": "relaxed structure and ground state", "method": {"name": "PBEsol", "program": "VASP 6.6.1", "in_general": "The crystal is relaxed with density functional theory in VASP, a plane-wave PAW code, using PBEsol, a GGA functional, with spin. DFT starts from a learned potential's guess (PET-MAD or PET-OMat) where that lies near the starting structure, and from the starting structure too where the guess goes far. A few collinear magnetic orders are tried wherever a moment survives, and the relaxation keeps the starting symmetry unless such an order lowers it. All this is at 0 K, for perfectly ordered crystals, without zero-point energy, spin–orbit coupling, a Hubbard U or long-range dispersion forces. VASP gives the energies, forces and stresses, and our own optimiser moves the atoms and the cell, with the stress corrected for the finite cutoff.", "caveats": ["Spin–orbit coupling, which is left out, may narrow this gap. In our tests on 257 tellurides, pooled over methods from PBE and r²SCAN to hybrids and G₀W₀, it took 0.2 eV off the gap in the median, and up to 0.6."]}, "structure": {"cell": {"a": 4.083, "c": 12.948}, "sites": [["La", "4e", 0, 0, 0.3419], ["O", "4d", 0, 0.5, 0.25], ["Te", "2a", 0, 0, 0]], "relaxed_in": "PBEsol", "starting_structure": "a measured one from the Crystallography Open Database", "before_relaxation": {"space_group": "I4/mmm", "cell": {"a": 4.123, "c": 13.096}, "sites": [["La", "4e", 0, 0, 0.3417], ["O", "4d", 0, 0.5, 0.25], ["Te", "2a", 0, 0, 0]]}}, "values": {"volume_Å3_per_atom": 21.58, "density_g_per_cm3": 6.73, "formation_energy_eV_per_atom": -3.055, "band_gap_eV": 2.01, "least_direct_gap_eV": 2.11, "magnetic_order": "none"}, "measured": ["Measured at an unlisted temperature: a = 4.123 Å and c = 13.096 Å (Weber and Schleid, Zeitschrift für anorganische und allgemeine Chemie 625, 1833, 1999; COD 1522145). The relaxed volume is 3.0% smaller. In the measured cell, the relaxed fractional coordinates put every atom within 0.01 Å of its measured place."], "notes_on_the_results": {"notes": ["Relaxed La₂O₂Te: space group I4/mmm, 5 atoms in the primitive cell, 21.58 Å³ per atom, 6.73 g/cm³", "Neighbours: La has 4 O at 2.36 Å and 4 Te at 3.54 Å [LaO₄Te₄ square antiprism]. O has 4 La at 2.36 Å. Te has 8 La at 3.54 Å. The shortest La–La distance is 3.74 Å.", "Formation energy: −3.055 eV per atom, from double hcp La (space group P6_3/mmc), O₂ molecules and trigonal Te (space group P3_121).", "Magnetism: no moments survive from a start with parallel spins.", "Band gap (PBEsol): 2.01 eV, indirect, from a point near k = (0.26, 0, 0) to the zone-boundary point k = (0, 0, 1). The least direct gap is 2.11 eV, at Γ. Spin–orbit coupling, which is left out, may narrow this gap. In our tests on 257 tellurides, pooled over methods from PBE and r²SCAN to hybrids and G₀W₀, it took 0.2 eV off the gap in the median, and up to 0.6. Here k is in the reciprocal axes of the conventional cell."]}, "run_times": {"this_calculation": ["VASP, PBEsol single point, 2 runs (5 atoms): 23 s (75 k-points, spin-polarised, light settings) and 29 s (200 k-points) on 16 vCPUs.", "The learned potential PET-OMat, finite-difference Hessian to precondition DFT's relaxation (5 atoms): 13 s on 4 vCPUs (Intel Xeon).", "VASP, PBEsol relaxation (5 atoms, 75 k-points, 3 steps): 32 s on 16 vCPUs (Intel Xeon).", "VASP, PBEsol single point with band energies (5 atoms, 100 k-points, bands at 80 k-points): 48 s on 16 vCPUs (Intel Xeon).", "Together these used 36 vCPU-minutes."]}}